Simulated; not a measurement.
{"formula": "Sr2RhIr3", "space_group": "R-3m", "property": "electron–phonon coupling and superconductivity", "method": {"name": "An attempt at harmonic phonons and their coupling to the electrons by linear response in r²SCAN, without spin–orbit coupling", "program": "dft", "known_error": "In our tests, several metals that have been made had an imaginary phonon in PBEsol, and of the 48 that didn't, three had one in r²SCAN."}, "notes": ["The run wasn't on the structure given, but on the one to which it relaxes again in r²SCAN without moments."], "caution": "The crystal's structure or ground state is in some doubt; see the notes after the results.", "values": {"electron_phonon_coupling_lambda": null, "superconducting_temperature_K": null}, "structure": {"cell": {"a": 5.382, "c": 13.64}, "sites": [["Sr", "6c", 0, 0, 0.3756], ["Rh", "3a", 0, 0, 0], ["Ir", "9d", 0.5, 0, 0.5]], "relaxed_in": "r²SCAN", "starting_structure": "a calculated one from the Alexandria database"}, "ground_state": {"method": "r²SCAN", "program": "dft", "energy_above_hull_meV_per_atom": 30, "magnetic_order": "antiferromagnetic", "kind_of_order_is_decided_in_this_method": false}, "notes_on_the_results": {"notes": ["No value is given. The ground state has moments, which a run in PBEsol didn't keep, and this calculation is of the crystal without them.", "In r²SCAN it has an imaginary harmonic phonon, of 4.8i meV at q = (0.33, 0, 0.33) in the reciprocal axes of the cell that is given. The crystal may distort, or be held by its atoms' own motion, or the functional may be wrong. A mode this small can also come from too few k-points. In that phonon, Ir has 60% of the atoms' mean square displacement, Rh 23% and Sr 16%. That displacement is 54% in the plane of a and b and 46% along c. Of the mean square motion between Ir and its nearest neighbours (Rh and Ir), 41% is along the bonds and the rest across them. There were 2 runs, in which the phonons' mesh, the k-points and the Fermi surface's mesh stood for supercells of the following widths. At 13, 40 and 79 Å, some phonons came out imaginary between the calculated wavevectors. At 16, 32 and 97 Å, a calculated phonon was imaginary, at 4.8i meV.", "The remaining notes are on the crystal's structure and ground state.", "The magnetic order is undecided, since the lowest states are too close to rank with confidence. DFT often gives a metal weak moments that the real one lacks, so this one's may not be real.", "Spin–orbit coupling takes the ground state's density of states at the Fermi level from 0.73 to 0.92 per eV per atom. So large a change may come from a sharp peak, and is then unreliable.", "The moments vanish in a run with spin–orbit coupling, so the magnetic order that is given may exist only without it."]}, "run_times": {"this_property": ["r²SCAN single point, 2 runs (6 atoms): 6 s (108 k-points) and 12 s (9×9×9 k-mesh) on 4 vCPUs (Intel Xeon).", "r²SCAN relaxation (6 atoms, 7×7×7 k-mesh, 4 steps): 12 s on 4 vCPUs (Intel Xeon).", "r²SCAN DFPT electron–phonon coupling with its ground state, Boltzmann resistivity and Eliashberg equations, completed despite an imaginary phonon (6 atoms, 432 k-points, 16-point q-mesh, 3,456-point fine k- and q-mesh): 16 min on 60 vCPUs (Intel Xeon).", "r²SCAN DFPT electron–phonon coupling with its ground state, Boltzmann resistivity and Eliashberg equations, stopped early after an imaginary phonon (6 atoms, 6×6×6 k-mesh, 3×3×3 q-mesh): 76 s on 60 vCPUs (Intel Xeon).", "Together these used 17 vCPU-hours."]}}